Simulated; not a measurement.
{"formula": "Tm2O2(CN2)", "space_group": "P-3m1", "property": "elastic stiffness", "method": {"name": "r²SCAN, from the stresses under strains of about 1% with the atoms relaxed, at 0 K", "program": "our DFT code", "known_error": "In our tests of r²SCAN on semiconductors and insulators without moments, the bulk modulus was typically 6% from the measured one (167 crystals), and the shear modulus 4%, mostly too high (57)."}, "notes": ["The constants are the independent ones, in Voigt's notation, with x along a and y in the plane of a and b.", "The first three moduli are a polycrystal's, as Hill's means of Reuss's and Voigt's bounds, and they give the sound speeds and the Debye temperature. The hydrostatic bulk modulus is a single crystal's, in the limit of zero pressure. The minimum conductivity is Cahill's estimate of what vibrations alone would carry in the same solid fully disordered, at high temperature, and isn't the crystal's.", "An elastically stable crystal can still have unstable vibrations.", "With 4f held in the core, any softening from those electrons' order or their response to a strain is left out. In our tests on 19 such crystals of trivalent lanthanides, eight of them elements, the bulk modulus was typically 4% from the measured one.", "The remaining notes are on the crystal's structure and ground state.", "Tm is calculated as trivalent, with its 4f electrons held in the core, so their moment and levels are left out. Its PAW file is pslibrary's, regenerated with an added f projector that was set by agreement with VASP.", "Tm's empty 4f level may really lie below the conduction band, and narrow the gap.", "The gap in r²SCAN is usually too narrow, unless a real 4f level lies inside it."], "caution": "Some of these results are doubtful; see the notes after them.", "structure": {"cell": {"a": 3.628, "c": 8.085}, "sites": [["Tm", "2d", "1/3", "2/3", 0.3242], ["C", "1a", 0, 0, 0], ["O", "2d", "1/3", "2/3", 0.6024], ["N", "2c", 0, 0, 0.1517]], "relaxed_in": "r²SCAN", "starting_structure": "a calculated one from the Materials Project"}, "values": {"bulk_modulus_GPa": 143, "shear_modulus_GPa": 29.7, "young_modulus_GPa": 83.4, "poisson_ratio": 0.4, "elastically_stable": true, "elastic_constants_GPa": {"C11": 210, "C12": 104, "C13": 96.8, "C33": 276, "C44": 9.5, "C14": -3.7}, "density_g_per_cm3": 7.38, "hydrostatic_bulk_modulus_GPa": 142, "bulk_modulus_bounds_GPa": [142, 144], "shear_modulus_bounds_GPa": [18.6, 40.9], "universal_anisotropy_index": 6.0, "bulk_over_shear_modulus": 4.8, "young_moduli_along_x_y_z_GPa": [145, 145, 217], "linear_compressibilities_along_x_y_z_per_TPa": [2.64, 2.64, 1.77], "longitudinal_sound_speed_km_per_s": 4.97, "transverse_sound_speed_km_per_s": 2.01, "mean_sound_speed_km_per_s": 2.27, "debye_temperature_K": 286, "minimum_lattice_thermal_conductivity_W_per_m_K": 0.9}, "ground_state": {"method": "r²SCAN", "program": "our DFT code", "energy_above_hull_meV_per_atom": 0, "magnetic_order_without_4f_moments": "none"}, "notes_on_the_results": {"notes": ["The crystal is so anisotropic that its polycrystal's shear modulus, and what follows from that, is only a rough guide.", "The remaining notes are on the crystal's structure and ground state.", "An estimate puts this formula's other structure higher. It rests on a stored DFT result in VASP's r²SCAN, shifted by a fit to the scale of our DFT code's r²SCAN. Only the shift depends on a structure that a learned potential relaxed."]}, "run_times": {"this_property": ["Our DFT code, r²SCAN relaxation in a fixed cell for the elastic constants, 4 runs (7 atoms, 243 k-points): from 8 s (4 steps) to 18 s (5 steps) on 16 vCPUs (AMD EPYC), summing to 50 s.", "Our DFT code, r²SCAN relaxation in a fixed cell for the elastic constants (7 atoms, 243 k-points, 3 steps): 10 s on 4 vCPUs (AMD EPYC).", "Together these used 14 vCPU-minutes."]}}